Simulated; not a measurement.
{"material": "amorphous SiO₂/largely crystalline HfO₂ with an oxide layer of 50% Ge and 50% Y", "family": "dipole layers between amorphous silica and largely crystalline hafnia", "design": {"dopant": "Y", "codopant": "Ge", "share": 50}, "added_cations_1e14_per_cm2": {"Ge": 3.63, "Y": 3.63}, "method": "Learned potentials made this structure. NEP89 quenched the two films, and PET-MAD relaxed them, and then, with every mass set to 25 u, melted the middle of the stack at 5000 K, held it at 3200 K for 4.5 ps, cooled it to 1400 K in 9 ps and then to 100 K, and relaxed it. r²SCAN at 500 eV (PAW, Γ point, dipole correction) then relaxed it for up to 12 steps, towards 0.12 eV/Å. Atoms tagged 0 stayed where the potentials put them, and those tagged 2 moved as one body. The undoped stacks' and crystalline oxides' values were calculated beforehand in the DFT code, with the same PAW files. A threshold shift is the vacuum step of a blank, which is the same stack with a layer of HfO₂, less this stack's.", "check_against_measurements": "This method missed its check: for six elements, differences between mean shifts were 0.32 V off, where 0.25 was allowed and predicting no change gives 0.44. That supports a large change's direction, and not its size. The other quantities are unchecked. No measured shift was compared for Ge. Measured with Y alone, in other stacks: −0.14 V for 0.1 nm of its oxide, and −0.22 V for 0.7 nm (Zheng et al., IEEE Transactions on Electron Devices, 2022).", "limits": "There is no silicon channel, gate metal or fixed charge, and the layer was put at the interface by hand. The potentials have no explicit long-range electrostatics. PET-MAD's energies favour large dipoles more than r²SCAN's do, so it probably exaggerates differences between layers. The slab's free faces can set its gap. The melt's height is fixed by an assumed volume for each oxide, which the added thickness mostly repeats.", "note": "This is one small glass. Its step scatters from glass to glass by 0.6 to 1.2 V, depending on the layer, so only the mean of many is a prediction. A state's shares are as the DFT code divides it among the atoms, and another division would give other shares.", "zero_of_the_shifts": "The blank only adds HfO₂ to HfO₂, which should shift nothing, yet its vacuum step lies 0.26 ± 0.05 V from that of the stack with no layer, for an unknown cause. So the zero of these shifts is unsure by about that much, and those from the blank were mostly more negative than the measured ones. This layer's mean shift is negative from the blank and positive from the stack with no layer, so the calculation doesn't show which way it moves a threshold.", "threshold_shift_of_all_cells_V": {"mean": -0.162, "standard_error": 0.073, "cells": 127, "mean_from_the_stack_with_no_layer": 0.098}, "r2SCAN": {"vacuum_step_hafnia_less_silica_eV": -1.76, "slab_gap_eV": 4.116, "highest_filled_state_shares": {"Si": 0.03, "O": 0.96, "Hf": 0.0, "Ge": 0.0, "Y": 0.01}, "lowest_empty_state_shares": {"Si": 0.01, "O": 0.5, "Hf": 0.3, "Ge": 0.19, "Y": 0.0}, "threshold_shift_V": 0.494, "largest_force_left_eV_per_angstrom": 0.059, "dopants": {"Ge": {"effective_coordination_number": 4.18, "oxygen_bond_angstrom": 1.779, "share_of_its_oxygens_on_Si": 0.13, "share_of_its_oxygens_on_Hf": 0.67}, "Y": {"effective_coordination_number": 4.53, "oxygen_bond_angstrom": 2.223, "share_of_its_oxygens_on_Si": 0.47, "share_of_its_oxygens_on_Hf": 0.47}}, "Si_O_Si_bridges": 42, "oxygens_on_one_Si": 12, "O_O_bonds": 0}, "structure_from_the_learned_potentials": {"cell_angstrom": [10.5, 10.5, 29.0], "elements": "Si O Si O O O O O O Si O O Si O O O Si O O O Si O O O Si O O O O O Si O Si Si Si Si Si Si O O O O O Si Si O O O Si O O Si O Si Si O O Si O Si O O O O Si O O O O O Si O O O O Hf O O O O Hf O O Hf O Hf Hf O O O O O Hf O Hf O Hf O Hf Hf Hf O Hf O Hf O Hf O Hf O O Hf O O Hf O Hf O O O O O O Hf Hf Hf Hf O O O O Hf O O O O O O O O O Hf O O Ge O O O O O Y O O O O O Ge Y Ge O Y Y O O Ge O", "tags": "1101011001111011100000001111101011110001110010010010100110011011100100011222211212221212111121121112121222112221121122111211122112222222111122121111111111111111111111", "positions_angstrom": [[9.485, 6.067, 11.33], [9.801, 2.067, 11.675], [9.562, 9.841, 6.406], [8.448, 6.459, 10.132], [8.583, 8.67, 5.798], [10.187, 4.617, 11.171], [0.853, 7.323, 16.504], [3.155, 3.699, 7.962], [9.185, 4.072, 5.702], [4.039, 5.772, 11.378], [2.798, 0.396, 10.034], [0.353, 9.844, 11.741], [8.045, 7.955, 9.526], [2.905, 9.26, 7.694], [4.303, 8.829, 9.799], [5.885, 3.35, 9.86], [2.881, 9.474, 9.309], [1.441, 1.63, 7.397], [7.373, 2.01, 5.881], [2.531, 6.176, 7.411], [7.741, 3.559, 6.332], [5.068, 5.57, 7.691], [2.299, 7.861, 5.471], [6.284, 1.317, 8.153], [2.427, 7.674, 16.541], [1.162, 2.96, 9.72], [9.435, 8.784, 9.679], [4.965, 4.556, 11.928], [7.83, 0.405, 12.303], [8.574, 0.166, 7.423], [6.768, 9.868, 13.018], [7.752, 3.458, 7.988], [5.367, 8.499, 10.938], [6.948, 2.504, 9.015], [5.74, 3.227, 11.495], [8.185, 1.834, 11.579], [7.122, 0.737, 6.896], [2.515, 6.272, 5.794], [0.587, 4.054, 7.417], [6.465, 10.29, 14.527], [4.998, 1.877, 11.874], [3.57, 5.54, 9.825], [2.121, 0.061, 5.493], [1.067, 1.28, 5.828], [8.606, 7.451, 13.798], [4.037, 5.784, 5.317], [10.129, 0.573, 5.494], [1.617, 8.559, 9.785], [3.575, 5.255, 8.246], [0.416, 9.106, 6.918], [7.294, 3.1, 12.066], [7.108, 8.424, 6.497], [8.826, 6.162, 12.826], [5.492, 5.781, 6.131], [1.964, 9.177, 6.368], [6.89, 8.601, 10.435], [5.365, 9.612, 12.177], [1.657, 3.068, 8.133], [7.347, 8.009, 8.057], [0.407, 3.164, 11.145], [7.568, 8.451, 13.078], [6.373, 9.893, 6.338], [3.995, 1.606, 20.217], [1.547, 2.836, 12.319], [0.266, 8.696, 10.647], [0.985, 2.749, 5.119], [1.237, 5.369, 5.246], [7.964, 1.718, 9.99], [6.233, 7.219, 5.865], [6.572, 4.59, 5.805], [0.334, 4.105, 5.816], [1.276, 2.285, 15.402], [3.922, 3.518, 16.556], [2.314, 8.234, 22.06], [0.551, 3.301, 23.876], [4.063, 7.12, 22.347], [5.809, 5.714, 21.861], [0.591, 1.61, 20.288], [4.077, 4.401, 19.979], [7.567, 0.494, 23.812], [5.689, 0.315, 19.738], [4.059, 3.305, 23.874], [0.558, 0.492, 23.818], [4.057, 1.869, 22.349], [10.025, 8.307, 14.069], [0.563, 7.118, 22.354], [9.291, 5.867, 19.686], [7.555, 3.303, 23.872], [9.417, 1.627, 18.231], [7.232, 1.617, 16.733], [2.09, 4.109, 18.51], [3.821, 9.521, 19.723], [9.306, 4.453, 23.449], [7.9, 9.355, 16.904], [5.88, 5.34, 19.775], [2.302, 0.457, 21.864], [9.4, 0.385, 19.738], [2.852, 9.221, 16.843], [7.913, 3.087, 18.453], [2.305, 4.452, 23.449], [2.089, 0.328, 19.686], [5.807, 2.985, 22.054], [9.654, 8.345, 16.289], [4.056, 5.744, 23.815], [0.553, 1.867, 22.347], [4.069, 8.552, 23.875], [7.353, 8.153, 18.485], [9.088, 7.229, 18.096], [5.808, 4.454, 23.443], [7.563, 8.553, 23.873], [5.814, 8.237, 22.052], [6.094, 0.067, 16.455], [3.509, 2.979, 13.875], [9.306, 5.713, 21.868], [2.43, 5.649, 19.694], [2.746, 5.97, 12.271], [9.316, 9.705, 23.445], [9.317, 8.235, 22.06], [5.927, 3.783, 18.395], [9.745, 4.248, 18.7], [7.58, 9.707, 19.704], [0.568, 8.55, 23.881], [7.694, 4.499, 19.959], [3.999, 2.947, 18.476], [2.185, 0.373, 15.883], [7.558, 1.869, 22.343], [5.816, 9.702, 23.444], [7.536, 6.968, 20.224], [3.041, 7.186, 15.167], [5.81, 0.46, 21.861], [7.554, 5.746, 23.821], [7.563, 7.12, 22.348], [4.06, 0.494, 23.817], [2.304, 2.981, 22.064], [9.312, 0.46, 21.857], [2.299, 5.709, 21.866], [2.243, 1.378, 17.919], [4.313, 0.952, 15.608], [5.712, 6.855, 18.367], [0.65, 6.537, 20.169], [0.557, 5.742, 23.826], [2.314, 9.703, 23.449], [7.426, 1.689, 20.071], [9.305, 2.987, 22.055], [4.298, 8.046, 18.794], [8.958, 1.808, 14.338], [5.552, 9.236, 18.033], [1.02, 4.824, 14.41], [4.073, 6.929, 20.239], [5.043, 7.045, 11.507], [0.491, 2.999, 17.43], [8.629, 3.69, 16.522], [0.47, 9.721, 19.334], [2.067, 0.197, 13.888], [0.27, 10.086, 15.893], [2.984, 7.028, 18.023], [4.624, 2.694, 15.218], [1.504, 6.776, 13.716], [7.865, 2.612, 15.368], [8.321, 7.111, 15.334], [10.298, 0.168, 13.66], [3.138, 0.981, 12.048], [5.223, 1.235, 18.082], [6.253, 3.075, 14.707], [1.796, 3.357, 14.078], [0.158, 7.21, 11.419]]}, "structure_after_r2SCAN": {"cell_angstrom": [10.5, 10.5, 29.0], "elements": "Si O Si O O O O O O Si O O Si O O O Si O O O Si O O O Si O O O O O Si O Si Si Si Si Si Si O O O O O Si Si O O O Si O O Si O Si Si O O Si O Si O O O O Si O O O O O Si O O O O Hf O O O O Hf O O Hf O Hf Hf O O O O O Hf O Hf O Hf O Hf Hf Hf O Hf O Hf O Hf O Hf O O Hf O O Hf O Hf O O O O O O Hf Hf Hf Hf O O O O Hf O O O O O O O O O Hf O O Ge O O O O O Y O O O O O Ge Y Ge O Y Y O O Ge O", "tags": "1101011001111011100000001111101011110001110010010010100110011011100100011222211212221212111121121112121222112221121122111211122112222222111122121111111111111111111111", "positions_angstrom": [[9.434, 6.146, 11.321], [9.789, 2.115, 11.637], [9.562, 9.841, 6.406], [8.408, 6.539, 10.126], [8.583, 8.67, 5.798], [10.096, 4.681, 11.118], [0.786, 7.605, 16.4], [3.155, 3.699, 7.962], [9.185, 4.072, 5.702], [4.09, 5.883, 11.334], [2.81, 0.434, 9.999], [0.365, 9.887, 11.691], [8.067, 8.031, 9.502], [2.905, 9.26, 7.694], [4.364, 8.89, 9.706], [5.858, 3.375, 9.837], [2.914, 9.503, 9.293], [1.441, 1.63, 7.397], [7.373, 2.01, 5.881], [2.531, 6.176, 7.411], [7.741, 3.559, 6.332], [5.068, 5.57, 7.691], [2.299, 7.861, 5.471], [6.284, 1.317, 8.153], [2.35, 7.976, 16.417], [1.139, 2.987, 9.709], [9.489, 8.813, 9.603], [4.993, 4.66, 11.899], [7.833, 0.456, 12.282], [8.574, 0.166, 7.423], [6.69, 9.974, 12.965], [7.752, 3.458, 7.988], [5.42, 8.595, 10.856], [6.925, 2.519, 9.005], [5.733, 3.311, 11.476], [8.165, 1.899, 11.57], [7.122, 0.737, 6.896], [2.515, 6.272, 5.794], [0.587, 4.054, 7.417], [6.332, 10.508, 14.419], [4.983, 1.979, 11.901], [3.557, 5.562, 9.818], [2.121, 0.061, 5.493], [1.067, 1.28, 5.828], [8.518, 7.576, 13.774], [4.037, 5.784, 5.317], [10.129, 0.573, 5.494], [1.683, 8.565, 9.816], [3.575, 5.255, 8.246], [0.416, 9.106, 6.918], [7.291, 3.181, 12.03], [7.108, 8.424, 6.497], [8.776, 6.288, 12.806], [5.492, 5.781, 6.131], [1.964, 9.177, 6.368], [6.958, 8.767, 10.404], [5.323, 9.709, 12.081], [1.657, 3.068, 8.133], [7.347, 8.009, 8.057], [0.35, 3.251, 11.099], [7.411, 8.526, 13.095], [6.373, 9.893, 6.338], [3.878, 1.955, 20.074], [1.489, 3.017, 12.268], [0.292, 8.737, 10.601], [0.985, 2.749, 5.119], [1.237, 5.369, 5.246], [7.941, 1.752, 9.989], [6.233, 7.219, 5.865], [6.572, 4.59, 5.805], [0.334, 4.105, 5.816], [1.208, 2.568, 15.29], [3.835, 3.831, 16.412], [2.195, 8.582, 21.917], [0.432, 3.649, 23.732], [3.944, 7.469, 22.204], [5.69, 6.062, 21.718], [0.479, 1.956, 20.145], [3.965, 4.759, 19.826], [7.448, 0.842, 23.669], [5.581, 0.668, 19.597], [3.94, 3.653, 23.73], [0.439, 0.84, 23.675], [3.938, 2.218, 22.206], [9.897, 8.513, 13.985], [0.444, 7.466, 22.21], [9.184, 6.198, 19.553], [7.436, 3.652, 23.728], [9.308, 1.964, 18.095], [7.137, 1.891, 16.579], [1.974, 4.442, 18.371], [3.688, 9.856, 19.589], [9.186, 4.802, 23.305], [7.792, 9.619, 16.738], [5.771, 5.678, 19.632], [2.182, 0.805, 21.72], [9.295, 0.73, 19.596], [2.779, 9.52, 16.739], [7.802, 3.429, 18.303], [2.186, 4.801, 23.305], [1.977, 0.671, 19.551], [5.688, 3.333, 21.91], [9.57, 8.598, 16.189], [3.937, 6.093, 23.672], [0.434, 2.215, 22.203], [3.95, 8.901, 23.732], [7.249, 8.48, 18.35], [9.008, 7.572, 18.004], [5.689, 4.803, 23.299], [7.444, 8.902, 23.73], [5.695, 8.585, 21.909], [5.991, 0.355, 16.326], [3.452, 3.258, 13.756], [9.187, 6.062, 21.724], [2.312, 5.982, 19.548], [2.827, 6.19, 12.243], [9.197, 10.054, 23.301], [9.198, 8.583, 21.917], [5.821, 4.131, 18.252], [9.621, 4.596, 18.54], [7.482, 10.056, 19.542], [0.449, 8.898, 23.738], [7.583, 4.84, 19.816], [3.889, 3.294, 18.332], [2.084, 0.669, 15.781], [7.439, 2.218, 22.199], [5.697, 10.051, 23.3], [7.418, 7.309, 20.084], [2.982, 7.511, 15.044], [5.692, 0.809, 21.718], [7.435, 6.094, 23.677], [7.444, 7.468, 22.204], [3.941, 0.842, 23.674], [2.185, 3.33, 21.92], [9.193, 0.808, 21.714], [2.18, 6.057, 21.722], [2.139, 1.7, 17.783], [4.228, 1.253, 15.491], [5.598, 7.194, 18.228], [0.539, 6.875, 20.031], [0.438, 6.09, 23.682], [2.196, 10.051, 23.306], [7.32, 2.042, 19.936], [9.186, 3.336, 21.912], [4.183, 8.384, 18.662], [8.871, 2.021, 14.202], [5.443, 9.578, 17.943], [0.978, 5.104, 14.271], [3.956, 7.28, 20.107], [5.154, 7.111, 11.373], [0.372, 3.343, 17.279], [8.558, 3.962, 16.358], [0.36, 10.069, 19.183], [1.99, 0.435, 13.798], [0.195, 10.341, 15.767], [2.906, 7.33, 17.888], [4.56, 2.988, 15.095], [1.492, 7.04, 13.574], [7.795, 2.868, 15.216], [8.291, 7.251, 15.321], [10.226, 0.342, 13.536], [3.088, 1.139, 11.977], [5.131, 1.582, 17.951], [6.186, 3.373, 14.581], [1.749, 3.626, 13.975], [0.137, 7.262, 11.39]]}, "run_times": ["melt and quench of 2 cells with the learned potential PET-MAD, 64 runs (166 atoms): 2,985 to 5,822 s each on 4 vCPUs (AMD EPYC, Intel Xeon).", "r²SCAN relaxation, 128 runs (166 atoms): 103 to 894 s each on 16 vCPUs (AMD EPYC, Intel Xeon).", "HSE06 single point, 4 runs (166 atoms): 470 to 863 s each on 16 vCPUs (AMD EPYC, Intel Xeon)."]}